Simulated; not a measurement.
{"formula": "YPd5Ag2", "space_group": "I4/mmm", "property": "plasma frequency and Fermi velocity", "method": {"name": "r²SCAN", "program": "The DFT code and BoltzTraP2 26.3.1", "known_error": "In our tests on 28 metals, its plasma frequencies missed the measured ones by 13% in the median and were mostly too high, most of all in the magnets Fe and FeSn, at 1.7 and 2.6 times the measured."}, "notes": ["BoltzTraP2 interpolated the bands from 161 irreducible k-points. The sums over the Fermi surface are at 300 K, without spin–orbit coupling. The plasma frequency is Drude's, unscreened. All electrons are taken to have one mean free path λ, which isn't calculated. Correlations that make electrons heavier are left out."], "values": {"plasma_frequency_eV": 3.94, "rms_fermi_velocity_1e5_m_per_s": 5.32, "resistivity_times_mean_free_path_1e-16_ohm_m2": 19.8, "lowest_plasma_frequency_eV": 3.8, "highest_plasma_frequency_eV": 4.02, "resistivity_times_mean_free_path_along_best_axis_1e-16_ohm_m2": 19.1, "resistivity_times_mean_free_path_along_worst_axis_1e-16_ohm_m2": 21.6}, "structure": {"cell": {"a": 4.114, "c": 15.732}, "sites": [["Y", "2a", 0, 0, 0], ["Pd", "2b", 0, 0, 0.5], ["Pd", "8g", 0, 0.5, 0.1272], ["Ag", "4e", 0, 0, 0.2507]], "relaxed_in": "r²SCAN", "starting_structure": "a calculated one from the Alexandria database"}, "ground_state": {"method": "r²SCAN", "program": "dft", "energy_above_hull_meV_per_atom": 8, "magnetic_order": "none"}, "notes_on_the_results": {"notes": ["The plasma frequency is 4.02 eV in the ab plane and 3.80 along c, with a root mean square of 3.94. On their own k-mesh, these sums have 0.35 states per eV and atom at the Fermi level.", "The resistivity times λ is 19.1 × 10⁻¹⁶ Ω m² in the ab plane and 21.6 along c, with a harmonic mean of 19.8."]}, "run_times": {"this_property": ["r²SCAN single point with band energies, 2 runs (8 atoms, 400 k-points): 16 s (bands at 60 k-points) and 26 s (bands at 161 k-points) on 4 vCPUs (AMD EPYC).", "r²SCAN single point with band energies (8 atoms, 400 k-points, bands at 320 k-points): 15 s on 16 vCPUs (AMD EPYC).", "BoltzTraP2, band interpolation and Boltzmann transport, 2 runs (8 atoms, 5 bands): 11 s (60 irreducible k-points) and 11 s (161 irreducible k-points) on 4 vCPUs (AMD EPYC).", "Together these used 8.3 vCPU-minutes."]}}